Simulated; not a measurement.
{"formula": "SrNH", "space_group": "Pnma", "property": "point defect", "of": {"defect": "O on N's site"}, "method": {"name": "r²SCAN supercell at one k-point, searched from several starting structures in PBEsol, relaxed in VASP, given its energies by single points in our DFT code, corrected for its size, and set against HSE06's band edges", "program": "VASP 6.6.1 for the supercells' structures, with our DFT code for their energies, our DFT code for the band edges and the permittivity, and pydefect 0.10.1 for the correction", "known_error": "Twenty donors' levels were 0.15 eV from measured ones on average, but the seven deeper than 0.1 eV were 0.4 off and the worst 1.4; formation energies were 0.5 eV off for Schottky and Frenkel pairs, nearly all in halides, and a like calculation of neutral oxygen vacancies was 0.8 eV off. All those tests but the oxygen vacancies' had VASP's energies for the supercells, and not our DFT code's. The cells weren't relaxed again in our DFT code, which would usually change the energies only slightly."}, "notes": ["Charges from +1 to −1 were calculated, in a supercell of 72 atoms whose images lie 10.2 Å apart. There, at one mean-value k-point, away from Γ, VASP relaxed eleven defect structures with PBEsol, and then, with r²SCAN, the best at each charge that the defect held. A relaxation stops, often at its first step in the second functional, once it is predicted to gain under 4 meV more in the first or 8 meV in the second, and that gain is counted. One that runs out of steps may have up to 50 meV left. The size correction (after Kumagai and Oba) uses a static permittivity of 18 to 45 by axis.", "The remaining notes are on the crystal's structure and ground state.", "The gap in r²SCAN is typically 20 to 30% too narrow, by our tests."], "caution": "Some of these results are doubtful; see the notes after them.", "structure": {"cell": {"a": 7.535, "b": 3.945, "c": 5.6}, "sites": [["Sr", "4c", 0.1472, 0.25, 0.1918], ["N", "4c", 0.1156, 0.25, 0.7371], ["H", "4c", 0.018, 0.25, 0.6084]], "relaxed_in": "r²SCAN", "starting_structure": "a calculated one from the Materials Project"}, "values": {"host_band_gap_eV": 3.17, "stable_charges": [1, -1], "transition_levels": [{"charges": "+1/-1", "above_valence_band_eV": 2.08, "below_conduction_band_eV": 1.09}], "formation_energy_with_fermi_level_at_valence_band_top_eV": {"+1": -0.4, "-1": 3.76}, "formation_energy_with_fermi_level_in_mid_gap_eV": 1.19, "growth_for_these_energies": {"favours_the_defect": "most", "chemical_potentials_from_elements_at_0_K_eV": {"O": -5.35, "N": -1.15}, "in_equilibrium_with": ["H₂ gas at 1000 K and 1 bar", "solid SrO from the Materials Project"]}}, "ground_state": {"method": "r²SCAN", "program": "our DFT code", "energy_above_hull_meV_per_atom": 0, "magnetic_order": "none"}, "notes_on_the_results": {"notes": ["Aligned by the mean electrostatic potential, HSE06's valence-band top lies 0.55 eV below r²SCAN's, and its conduction-band bottom 0.23 eV above r²SCAN's, whose gap is 2.38 eV with the supercell's settings. Unless it is said below, a deep level stays put while those edges move, so its depth changes by that edge's shift.", "The formation energies and levels are from single points in our DFT code with r²SCAN, at the same k-point, on the structures that VASP relaxed: the perfect cell's and the defect's at charges of +1, 0 and −1, and also as the trapped electron distorts it. The elements' energies are our DFT code's too, as the chemical potentials are. The structures, the spins, the orbitals that decide which states count and the relaxation that follows a capture are VASP's. So are r²SCAN's own gap and band edges above.", "The level (+1/−1) takes more than one electron at once (negative U), and there the charge 0 lies 0.44 eV higher with its electron self-trapped (and its self-interaction taken out).", "At a charge of +1, it has 1 H at 0.97 Å, where N had 1 H at 1.03 Å. At a charge of −1, it has 3 Sr at 2.37 to 2.47 Å and 2 H at 2.50 to 2.75 Å, where N had 1 H at 1.03 Å and 1 Sr at 2.56 Å, and lies 0.5 Å off the site, and 3 H atoms have moved 0.8 to 1.0 Å off their sites.", "The following capture's numbers are only for information, and aren't settled, since one of its two states is never stable. At a charge of 0 the defect can capture a hole from the valence-band top, which frees 2.52 eV. The atoms then move, by 3.6 amu^½ Å in mass-weighted distance, and give 1.30 eV to phonons, so the emission peaks at 1.23 eV. Of that relaxation, 0.39 eV is the correction for the cell's size, mostly for the ions' polarisation beyond it. The motion and its forces are only those within the cell. By the forces that set off that motion, the phonons' mean energy is 148 meV, and so the Huang–Rhys factor is 8.7. That makes the band 1.03 eV wide at half its height in the cold, and 1.04 eV at 300 K. The two states' parabolas cross 0.29 eV up, which is the classical barrier to capture without light. Any error in HSE06's gap passes into these energies. This capture is at the level (+1/0), 2.52 eV above the valence-band top and 0.65 eV below the conduction-band bottom. That isn't among the levels above, since the state at a charge of 0 misses being stable by 0.44 eV where it comes nearest. In that state the electron traps itself. 27% of its orbital is on one O, with 18% in all on two N, 15% in all on two Sr and 8% on one H nearby. The O's bond to H, of 0.97 Å, lengthens by 0.08 Å, and its 6 bonds to Sr, of 2.63 to 3.14 Å, change by between −0.18 and +0.30 Å. The O moves 0.27 Å relative to those neighbours. Farther out, two H at 3.01 Å move most, by 0.54 to 0.63 Å.", "With the Fermi level at the valence-band top, the formation energy is 2.12 eV at a charge of 0. By these runs that charge is never stable.", "H₂, N₂ and O₂ are taken as no richer than at 1000 K and 1 bar, and all else is at 0 K. With the Fermi level less than 0.40 eV above the valence-band top its energy is below zero, so it would form until it had pushed the Fermi level back.", "Only the nearest neighbours are listed, so longer bonds may be left out. HSE06 often makes so wide a gap too narrow, by a few tenths of an eV or, in the widest, by over 2 eV, so levels may lie further from one edge or both than is given, and one just inside the true gap may be missed. The edges' error also passes into the formation energies of charged states, and of those with a shallow or localised carrier.", "The remaining notes are on the crystal's structure and ground state.", "Learned potentials relaxed some other structures of this formula and put them higher, and DFT didn't calculate them, so one may still be lower."]}, "run_times": {"this_property": ["Our DFT code, r²SCAN single point (12 atoms, 48 k-points): 6 s on 4 vCPUs (Intel Xeon).", "Our DFT code, HSE06 single point with band energies (12 atoms, 64 k-points, bands at 1 k-point): 32 s on 16 vCPUs (AMD EPYC).", "Our DFT code, r²SCAN single point with band energies (12 atoms, 108 k-points, bands at 4 k-points): 8 s on 4 vCPUs (Intel Xeon).", "Our DFT code, r²SCAN DFPT Γ-point phonons, permittivity and Born charges with their ground state (12 atoms, 96 k-points, further k-points of its own for the field's response): 24 s on 16 vCPUs (AMD EPYC).", "pydefect, finite-size charge corrections, 18 runs: 2 to 5 s each on 4 vCPUs, summing to 66 s.", "Our DFT code, r²SCAN single point, 5 runs (72 atoms, 1 k-point): from 26 s (charged cell) to 54 s (spin-polarised) on 4 vCPUs (Intel Xeon), summing to 2.6 min.", "Our DFT code, r²SCAN single point with band energies (12 atoms, 108 k-points, bands at 16 k-points): 14 s on 4 vCPUs (Intel Xeon).", "Its runs, timed or not, include those on the perfect crystal, and any on an element, but not those behind its hull of competing phases."]}}